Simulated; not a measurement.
{"formula": "C7H10N2", "space_group": "P2_1/c", "property": "point defect", "of": {"defect": "C vacancy", "site": ["C", "4e", 0.2391, 0.6629, 0.5196]}, "method": {"name": "HSE06 supercell at one k-point, with the atoms held where r²SCAN+rVV10 left them after a search in PBEsol, and corrected for its size", "program": "VASP 6.6.1, with our DFT code for the band gap and the permittivities, and pydefect 0.10.1 for the correction"}, "notes": ["Only the nearest neighbours are listed, so longer bonds may be left out.", "The remaining notes are on the crystal's structure and ground state.", "In a crystal of molecules, the gap in r²SCAN+rVV10 was typically 35 to 45% narrower than by G₀W₀ in our tests."], "caution": "Some of these results are doubtful; see the notes after them.", "structure": {"cell": {"a": 11.506, "b": 7.467, "c": 7.603, "beta": 89.79}, "sites": [["C", "4e", 0.0984, 0.1721, 0.3302], ["C", "4e", 0.1572, 0.5563, 0.6036], ["C", "4e", 0.1883, 0.0594, 0.2398], ["C", "4e", 0.2391, 0.6629, 0.5196], ["C", "4e", 0.3046, 0.0664, 0.2939], ["C", "4e", 0.3546, 0.6537, 0.5717], ["C", "4e", 0.3886, 0.5401, 0.7077], ["H", "4e", 0.0128, 0.1514, 0.2725], ["H", "4e", 0.0668, 0.5631, 0.5649], ["H", "4e", 0.0918, 0.1404, 0.4708], ["H", "4e", 0.1188, 0.1848, 0.8219], ["H", "4e", 0.2141, 0.7507, 0.4128], ["H", "4e", 0.2768, 0.2417, 0.4961], ["H", "4e", 0.42, 0.7313, 0.5022], ["H", "4e", 0.4022, 0.1302, 0.5095], ["H", "4e", 0.4397, 0.0987, 0.8167], ["H", "4e", 0.4671, 0.5905, 0.208], ["N", "4e", 0.3414, 0.1824, 0.4266], ["N", "4e", 0.504, 0.5351, 0.7665]], "relaxed_in": "r²SCAN+rVV10", "starting_structure": "a measured one from the Crystallography Open Database"}, "values": {"host_band_gap_eV": 4.3, "stable_charges": [1, 0], "further_charges_may_be_stable": true, "transition_levels": [{"charges": "+1/0", "above_valence_band_eV": 0.28, "below_conduction_band_eV": 4.03}]}, "ground_state": {"method": "r²SCAN+rVV10", "program": "our DFT code", "energy_above_hull_meV_per_atom": 105, "magnetic_order": "none"}, "notes_on_the_results": {"notes": ["From another starting structure this defect rearranged the whole cell, so a lower form exists, its energies are upper limits, and its levels may be wrong.", "Charges from +2 to −2 were calculated, in a supercell of 152 atoms whose images lie 10.7 Å apart. There, at one mean-value k-point, away from Γ, VASP relaxed 15 defect structures with PBEsol, and then, with r²SCAN+rVV10, the best at each charge that the defect held. A relaxation stops, often at its first step in the second functional, once it is predicted to gain under 4 meV more in the first or 8 meV in the second, and that gain is counted. One that runs out of steps may have up to 50 meV left. The size correction (after Kumagai and Oba) uses a static permittivity of 2.9 to 3.8 by axis. Of two sites it is on the one that is lowest at a charge of 0, by 0.28 eV in PBEsol. Its other charges were started only there, and on another site its levels may differ. Of the seven sites that C has, only three were calculated.", "VASP then ran HSE06 on four of the defect's structures and on the perfect cell, with the atoms held. Those are the states that were stable in r²SCAN or might become so, and the hybrid hasn't tested any other charge. The valence-band top is the perfect cell's highest level, moved by r²SCAN's step from its k-point to the true top, and the gap of 4.3 eV is HSE06's by our DFT code.", "The study in r²SCAN has these doubts. At a charge of −2, but for the move of the conduction-band bottom to HSE06's, electrons are bound hardly more deeply than in the perfect crystal, if at all, and may lie on the host. So that charge isn't counted. Whether a charge more negative than 0 is stable isn't known, since that turns on an energy that this method can't give. The hybrid ran only on its structures, so a level beside a charge of −2 isn't settled here either.", "As the Fermi level rises through the gap, the defect's charge goes from +1 to 0. (+1/0) lies 0.28 eV above the valence-band top and 4.03 eV below the conduction-band bottom. No negative state was found to be stable in the gap (though the crossing (0/−2) lies only 0.12 eV inside the conduction band).", "Counting from the valence-band top, the study from r²SCAN+rVV10's energies, in the same gap, has (+1/0) at 0.35 eV; (0/−2) at 4.21 eV. Not all of that study's levels are settled.", "At a charge of 0, one H atom nearby moves 1.6 Å, and then has 1 C at 1.10 Å, while one other H atom moves 1.5 Å, and 3 atoms have between them formed 1 C–H bond of 1.10 Å and 1 C–C bond of 1.50 Å. At a charge of +1, with one unpaired electron and 87% of the atoms' spin on two N and three C, one H atom nearby moves 2.1 Å, into the empty site, and then has 1 C at 1.10 Å, while one other H atom moves 1.1 Å towards the site, and 3 atoms have between them formed 1 C–H bond of 1.10 Å and 1 C–C bond of 1.50 Å.", "At a charge of +1, HSE06 leaves a force of 0.7 eV/Å, net of any in the perfect cell, on an atom, so that state might gain up to some tenths of an eV by relaxing.", "It didn't settle on every site, so a lower one may have been missed.", "In the study in r²SCAN, the last hole at a charge of +1 is bound hardly more deeply, if at all, than one that traps itself in the perfect crystal, which gains 0.33 eV with its self-interaction avoided. So it may belong or pass to the host, and that charge may not be stable. HSE06 often makes so wide a gap too narrow, by a few tenths of an eV or, in the widest, by over 2 eV, so levels may lie further from one edge or both than is given, and one just inside the true gap may be missed.", "The remaining notes are on the crystal's structure and ground state.", "Its volume ends 8% smaller than in the measured structure from which it began. The calculation leaves out thermal and zero-point expansion."], "on_the_method": {"known_error": "This sort of defect wasn't checked systematically, but donors' levels deeper than 0.1 eV were 0.3 eV from measured ones on average, and anion vacancies' 0.5 eV."}}, "run_times": {"this_property": ["Our DFT code, r²SCAN single point, 2 runs (76 atoms): 11 s (18 k-points) and 16 s (75 k-points) on 16 vCPUs.", "Our DFT code, r²SCAN single point with band energies, 3 runs (76 atoms): from 22 s (32 k-points, bands at 4 k-points) to 40 s (18 k-points, bands at 67 k-points) on 16 vCPUs (Intel Xeon), summing to 86 s.", "Our DFT code, HSE06 single point with band energies (76 atoms, 8 k-points, bands at 2 k-points): 3.9 min on 16 vCPUs (Intel Xeon).", "Our DFT code, r²SCAN DFPT Γ-point phonons, permittivity and Born charges with their ground state (76 atoms, 18 k-points, further k-points of its own for the field's response): 2.0 min on 16 vCPUs (AMD EPYC).", "pydefect, finite-size charge corrections, 18 runs: 2 to 3 s each on 4 vCPUs (Intel Xeon), summing to 37 s.", "Its runs, timed or not, include those on the perfect crystal, and the semilocal search for the defect's structures."]}}